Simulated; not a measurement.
{"formula": "Sr5Al5Ge", "space_group": "P-6m2", "property": "Bader charges", "method": {"name": "r²SCAN, with Bader's analysis of the density", "program": "our DFT code", "known_error": "In our tests on over 100 crystals, our DFT code's and VASP's mean charges of an element differed by 0.01 e in the median, and by about 0.3 e at most, in perchlorates, where our DFT code's match a calculation with all the electrons."}, "notes": ["Sites are numbered by element in the order of the structure's list, and are given only where an element's atoms differ by 0.05 e or more.", "A Bader charge is not an oxidation state: in a salt it's usually smaller, and in an alloy it also counts how the atoms share the space.", "Our own script averages the atoms' charges, and gives any maximum of the density on a bond between two like atoms of a non-metal or metalloid to those atoms.", "Electrons between the atoms, as in an electride, count as an atom's unless the density has a maximum there."], "values": {"mean_charges_e": {"Sr": 1.24, "Al": -0.78, "Ge": -2.32}, "charges_of_unlike_sites_e": {"Al1": -1.15, "Al2": -0.53}, "mean_basin_volumes_Å3": {"Sr": 22.2, "Al": 28.3, "Ge": 55.5}}, "structure": {"cell": {"a": 5.761, "c": 10.729}, "sites": [["Sr", "1a", 0, 0, 0], ["Sr", "2h", "1/3", "2/3", 0.3205], ["Sr", "2i", "2/3", "1/3", 0.1917], ["Al", "2g", 0, 0, 0.3074], ["Al", "3k", 0.8277, 0.1723, 0.5], ["Ge", "1c", "1/3", "2/3", 0]], "relaxed_in": "r²SCAN", "starting_structure": "a calculated one from the Alexandria database"}, "ground_state": {"method": "r²SCAN", "program": "our DFT code", "energy_above_hull_meV_per_atom": 28, "magnetic_order": "none"}, "run_times": {"this_property": ["Our DFT code, r²SCAN single point with Bader charges (11 atoms, 405 k-points): 31 s on 4 vCPUs (AMD EPYC)."]}}